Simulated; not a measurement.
{"formula": "GaSe", "space_group": "P6_3mc", "property": "electric field gradients and quadrupole couplings", "method": {"name": "r²SCAN+rVV10", "program": "dft", "known_error": "In our tests on 74 crystals, 83 quadrupole couplings of various elements lay typically 10% from the measured ones, and within 25% four times in five, though small ones can be far off."}, "notes": ["The gradients are for atoms at rest. Vzz is the tensor's principal value of largest size. A coupling is the size of eQVzz/h, for the isotope's tabulated quadrupole moment Q (Stone, IAEA, INDC(NDS)-0833, 2021). A site's number counts its element's sites in the structure's order.", "The remaining notes are on the crystal's structure and ground state.", "The gap in r²SCAN+rVV10 is typically 20 to 30% too narrow, by our tests."], "values": {"sites": {"Ga1": {"Vzz_1e21_V_per_m2": -8.44, "asymmetry": 0.0, "Vzz_axis": "along c (towards a neighbouring Ga)", "isotope": "69Ga", "quadrupole_coupling_size_MHz": 34.9, "highest_NQR_line_MHz": 17.4}, "Ga2": {"Vzz_1e21_V_per_m2": -8.44, "asymmetry": 0.0, "Vzz_axis": "along c (towards a neighbouring Ga)", "isotope": "69Ga", "quadrupole_coupling_size_MHz": 34.9, "highest_NQR_line_MHz": 17.4}, "Ga3": {"Vzz_1e21_V_per_m2": -8.44, "asymmetry": 0.0, "Vzz_axis": "along c (towards a neighbouring Ga)", "isotope": "69Ga", "quadrupole_coupling_size_MHz": 34.9, "highest_NQR_line_MHz": 17.4}, "Ga4": {"Vzz_1e21_V_per_m2": -8.46, "asymmetry": 0.0, "Vzz_axis": "along c (towards a neighbouring Ga)", "isotope": "69Ga", "quadrupole_coupling_size_MHz": 35.0, "highest_NQR_line_MHz": 17.5}, "Se1": {"Vzz_1e21_V_per_m2": -10.3, "asymmetry": 0.0}, "Se2": {"Vzz_1e21_V_per_m2": -10.1, "asymmetry": 0.0}, "Se3": {"Vzz_1e21_V_per_m2": -10.2, "asymmetry": 0.0}, "Se4": {"Vzz_1e21_V_per_m2": -10.1, "asymmetry": 0.0}}}, "structure": {"cell": {"a": 3.755, "c": 32.175}, "sites": [["Ga", "2a", 0, 0, 0], ["Ga", "2a", 0, 0, 0.0756], ["Ga", "2b", "1/3", "2/3", 0.2496], ["Ga", "2b", "1/3", "2/3", 0.3252], ["Se", "2a", 0, 0, 0.2137], ["Se", "2a", 0, 0, 0.3612], ["Se", "2b", "1/3", "2/3", 0.464], ["Se", "2b", "1/3", "2/3", 0.6116]], "relaxed_in": "r²SCAN+rVV10", "starting_structure": "a measured one from the Crystallography Open Database"}, "ground_state": {"method": "r²SCAN+rVV10", "program": "dft", "energy_above_hull_meV_per_atom": 0, "magnetic_order": "none"}, "notes_on_the_results": {"notes": ["By Löwdin's projections, Ga1's p orbital along the axis of Vzz holds 0.75 electrons, and the two across it 0.53 each on average; Ga3's p orbital along the axis of Vzz holds 0.75 electrons, and the two across it 0.53 each on average; Ga4's p orbital along the axis of Vzz holds 0.75 electrons, and the two across it 0.53 each on average. These counts move charge from anions to cations, so they compare only between sites with like neighbours, and to about 0.03 electron. In our tests such counts followed large changes of a gradient, but not always those of about 10%."]}, "run_times": {"this_property": ["r²SCAN+rVV10 single point with electric field gradients (16 atoms, 200 k-points): 51 s on 4 vCPUs (AMD EPYC).", "r²SCAN+rVV10 single point (16 atoms, 200 k-points): 66 s on 4 vCPUs (AMD EPYC).", "Together these used 7.8 vCPU-minutes."]}}